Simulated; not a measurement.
{"formula": "Gd2H2IBr3", "space_group": "P3m1", "property": "electric field gradients and quadrupole couplings", "method": {"name": "r²SCAN+rVV10", "program": "dft", "known_error": "In our tests on 74 crystals, none a known magnet or with a U, 83 quadrupole couplings lay typically 10% from the measured ones, but small ones can be far off, and in four salts with nearly degenerate d orbitals Fe's Mössbauer splittings were mostly 1.6 to 3 times too large."}, "notes": ["The gradients are for atoms at rest. Vzz is the tensor's principal value of largest size. A coupling is the size of eQVzz/h, for the isotope's tabulated quadrupole moment Q (Stone, IAEA, INDC(NDS)-0833, 2021). A site's number counts its element's sites in the structure's order.", "Spin–orbit coupling is left out, which can move the gradients at and beside Gd and I. In our tests it moved some heavy elements' by next to nothing, and Bi's in Bi₂Se₃ by over half.", "The gradient at Gd1 and Gd2 is less sure than the known error says: in our tests on three metals, Gd's was 0.4 to 1.6 times the measured one.", "The gradients are those of the magnetic state, whose order, uneven filling of the orbitals or slight distortion can give a site a gradient or an asymmetry that the structure's symmetry forbids. Where it makes a site's atoms differ, the largest is given. An NQR line leaves out the hyperfine field of that order, which would split it.", "Our tests had no ²H.", "The remaining notes are on the crystal's structure and ground state.", "The gap of a halide in r²SCAN+rVV10 is typically 25 to 35% too narrow, by our tests.", "With spin–orbit coupling a gap in r²SCAN+rVV10 is usually too narrow, so it needn't be nearer the real one than the gap without.", "r²SCAN+rVV10 can choose the wrong magnetic order, or give one to a crystal that really has none."], "structure": {"cell": {"a": 3.906, "c": 14.34}, "sites": [["Gd", "1a", 0, 0, 0], ["Gd", "1a", 0, 0, 0.4834], ["H", "1b", "1/3", "2/3", 0.4836], ["H", "1c", "2/3", "1/3", 0.9974], ["I", "1b", "1/3", "2/3", 0.8489], ["Br", "1b", "1/3", "2/3", 0.1322], ["Br", "1c", "2/3", "1/3", 0.3508], ["Br", "1c", "2/3", "1/3", 0.6164]], "relaxed_in": "r²SCAN+rVV10", "starting_structure": "a calculated one from the Open Quantum Materials Database"}, "values": {"sites": {"Gd1": {"Vzz_1e21_V_per_m2": 8.07, "asymmetry": 0.01, "isotope": "155Gd", "quadrupole_coupling_size_MHz": 248, "highest_NQR_line_MHz": 124}, "Gd2": {"Vzz_1e21_V_per_m2": 9.68, "asymmetry": 0.01, "isotope": "155Gd", "quadrupole_coupling_size_MHz": 297, "highest_NQR_line_MHz": 149}, "H1": {"Vzz_1e21_V_per_m2": -0.45, "asymmetry": 0.0, "isotope": "2H", "quadrupole_coupling_size_MHz": 0.031, "highest_NQR_line_MHz": 0.023}, "H2": {"Vzz_1e21_V_per_m2": -0.45, "asymmetry": 0.0, "isotope": "2H", "quadrupole_coupling_size_MHz": 0.031, "highest_NQR_line_MHz": 0.023}, "I": {"Vzz_1e21_V_per_m2": 11.5, "asymmetry": 0.0, "isotope": "127I", "quadrupole_coupling_size_MHz": 191, "highest_NQR_line_MHz": 57.3}, "Br1": {"Vzz_1e21_V_per_m2": 3.5, "asymmetry": 0.0, "Vzz_axis": "along c", "isotope": "79Br", "quadrupole_coupling_size_MHz": 26.2, "highest_NQR_line_MHz": 13.1}, "Br2": {"Vzz_1e21_V_per_m2": 2.79, "asymmetry": 0.0, "Vzz_axis": "along c", "isotope": "79Br", "quadrupole_coupling_size_MHz": 20.8, "highest_NQR_line_MHz": 10.4}, "Br3": {"Vzz_1e21_V_per_m2": 2.97, "asymmetry": 0.0, "Vzz_axis": "along c", "isotope": "79Br", "quadrupole_coupling_size_MHz": 22.2, "highest_NQR_line_MHz": 11.1}}}, "ground_state": {"method": "r²SCAN+rVV10", "program": "dft", "energy_above_hull_meV_per_atom": 4, "magnetic_order": "antiferromagnetic"}, "notes_on_the_results": {"notes": ["By Löwdin's projections, Br1's p orbital along the axis of Vzz holds 1.76 electrons, and the two across it 1.78 each on average; Br2's p orbital along the axis of Vzz holds 1.76 electrons, and the two across it 1.78 each on average; Br3's p orbital along the axis of Vzz holds 1.76 electrons, and the two across it 1.78 each on average. These counts move charge from anions to cations, so they compare only between sites with like neighbours, and to about 0.03 electron. In our tests an imbalance of under 0.2 electron followed the gradient poorly."]}, "run_times": {"this_property": ["r²SCAN+rVV10 single point with electric field gradients (16 atoms, 144 k-points, spin-polarised): 75 s on 16 vCPUs (Intel Xeon).", "r²SCAN+rVV10 single point (16 atoms, 144 k-points, spin-polarised): 86 s on 16 vCPUs (Intel Xeon).", "Together these used 43 vCPU-minutes."]}}